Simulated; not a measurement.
{"series": "Loss of L from NiL4 as a neutral molecule, in the gas", "what_changes": "the ligand L", "about": "These values are gathered from the members' own records, and the series may have further members that aren't given here. A pair of members is compared in the methods that have both. The methods disagree on it if two put it in opposite orders, each by more than any stated margin, and it's otherwise too close to tell if one is within that margin. Signs are counted likewise. A percentage is null where the mean size is within the margin. Agreement between methods doesn't show that they're right.", "quantities": [{"quantity": "the reaction's enthalpy at 298 K, in kJ/mol", "methods_and_checks": ["Single points, in Gaussian bases, on PBE0-D3(BJ) structures, with shared vibrational and spin–orbit terms. CCSD(T) is in a triple-zeta basis, with MP2's correction to quadruple zeta. A member may never have been made. The check that follows covers only the members that are marked as within it. On 25 measured binding enthalpies of neutral ligands (mostly CO on transition metals, and amines and ethers on group 13), ωB97M-V is off by a mean of 13 kJ/mol (12%), and misses the marks that were set beforehand."], "members": [{"member": "Ni(CO)4 (L = CO, carbonyl)", "note": "It's within the check. ωB97M-V's reaction energy is 29 kJ/mol below CCSD(T)'s 131 (both electronic), so the main value is unsure. The DFT code warned of Ni(CO)4 in CCSD(T) (failed full ci check), so that method's value is less sure. ", "ωB97M-V": 95.4, "PBE0-D3(BJ)": 111.9, "r²SCAN-D4": 137.7, "ωB97M(2)": 157.2, "CCSD(T)": 124.8}, {"member": "Ni(PF3)4 (L = PF3, trifluorophosphine)", "note": "It's within the check. ", "ωB97M-V": 139.8, "PBE0-D3(BJ)": 151.9, "r²SCAN-D4": 174.3, "ωB97M(2)": 187.9, "CCSD(T)": 159.0}, {"member": "Ni(PMe3)4 (L = PMe3, trimethylphosphine)", "note": "It's within the check. ", "ωB97M-V": 137.7, "PBE0-D3(BJ)": 148.7, "r²SCAN-D4": 155.7, "ωB97M(2)": 183.4}], "agreement": {"margin": 4.0, "all methods": {"on_each_member's_sign": {"agree": 3, "disagree": 0}, "on_each_pair's_order": {"agree": 2, "disagree": 0, "too_close_to_tell": 1}}, "PBE0-D3(BJ) against ωB97M-V": {"on_each_member's_sign": {"agree": 3, "disagree": 0}, "on_each_pair's_order": {"agree": 2, "disagree": 0, "too_close_to_tell": 1}, "mean_difference": 13.2, "mean_absolute_difference_as_percent_of_the_mean_size": 10.6, "mean_absolute_difference_in_changes_between_members_as_percent_of_their_mean_size": 12.4}, "r²SCAN-D4 against ωB97M-V": {"on_each_member's_sign": {"agree": 3, "disagree": 0}, "on_each_pair's_order": {"agree": 2, "disagree": 0, "too_close_to_tell": 1}, "mean_difference": 31.6, "mean_absolute_difference_as_percent_of_the_mean_size": 25.4, "mean_absolute_difference_in_changes_between_members_as_percent_of_their_mean_size": 54.7}, "ωB97M(2) against ωB97M-V": {"on_each_member's_sign": {"agree": 3, "disagree": 0}, "on_each_pair's_order": {"agree": 2, "disagree": 0, "too_close_to_tell": 1}, "mean_difference": 51.9, "mean_absolute_difference_as_percent_of_the_mean_size": 41.7, "mean_absolute_difference_in_changes_between_members_as_percent_of_their_mean_size": 36.3}, "CCSD(T) against ωB97M-V": {"on_each_member's_sign": {"agree": 2, "disagree": 0}, "on_each_pair's_order": {"agree": 1, "disagree": 0}, "mean_difference": 24.3, "mean_absolute_difference_as_percent_of_the_mean_size": 20.7, "mean_absolute_difference_in_changes_between_members_as_percent_of_their_mean_size": 23.0}}}, {"quantity": "the length of the bond that breaks, in Å", "methods_and_checks": ["Relaxed in PBE0-D3(BJ), in the DFT code. On 33 measured gas-phase bond lengths, PBE0-D3(BJ) is off by a mean of 0.009 Å (0.5%), and passes the marks that were set beforehand."], "members": [{"member": "Ni(CO)4 (L = CO, carbonyl)", "PBE0-D3(BJ)": 1.805}, {"member": "Ni(PF3)4 (L = PF3, trifluorophosphine)", "PBE0-D3(BJ)": 2.074}, {"member": "Ni(PMe3)4 (L = PMe3, trimethylphosphine)", "PBE0-D3(BJ)": 2.123}]}]}